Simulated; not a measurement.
{"material": "amorphous Sr₀.₆Mg₀.₄O₁ on 4H-SiC", "family": "amorphous insulators on GaN and silicon carbide", "design": {"channel": "4H-SiC", "host": "Sr", "guest": "Mg", "share": 0.4, "nitrogen": 0}, "what": "band alignment of amorphous Sr₀.₆Mg₀.₄O₁ on 4H-SiC(0001)", "method": "The line-up is the mean of 10 stacks in r²SCAN, and the insulator's edges are the median of 6 vibrating cells in dielectric-dependent PBE0. All were quenched with the learned potential PET-MAD. The channel's edges are HSE06's, with spin–orbit coupling. The code is our DFT code, but for the channel's lattice and spin–orbit shift and the permittivity, which are VASP's. The interfaces are abrupt, with no interlayer. A stack has a gap if r²SCAN gives it over 0.3 eV at its one k-point. The others are averaged in, and the barriers are unsound if they are the majority. The optical permittivity is from r²SCAN in VASP.", "check_against_measurements": {"summary": "Barriers for holes were compared with 18 photoemission values from three groups, mostly of simple oxides on GaN. A change of insulator within one group's values was 0.63 eV off, against 1.03 eV for predicting no change, but among the metal oxides alone it was hardly better than predicting no change. Barriers for electrons failed the same check (1.6 eV off, no better than no change), and oxynitrides, the interface's own dipole and the other properties are unchecked.", "properties": {"barrier for holes": {"bar": "missed, with an error in a change of 0.63 eV, where 0.5 was allowed and predicting no change gives 1.03", "least_change_taken_as_resolved": "0.65 eV"}}, "failed": {"barrier for electrons": "an error in a change of 1.63 eV, against a bar of 0.50 and 1.60 for predicting no change"}}, "known_limit": "Against 12 measured cases on GaN and SiC, ten of this method's conduction edges were within about 0.8 eV, as often high as low. MgO's was about 3 eV too low, and that of an oxide of Al and Ti 1.5 eV too high. So a change in the barrier for electrons between insulators was no better than predicting none.", "caveats": ["By our own rule, a cell is partly crystallised if its cations' strongest Bragg peak is over half a perfect crystal's. Glassy ones have 0.15 to 0.4 of it, and some lie between.", "The hybrid's gaps of these glasses can miss those of real films by about 2 eV either way. Silica's is 9.9 eV against a measured 8.9 (Afanas'ev and Stesmans, 2000), and MgO's barriers on GaN are 2.3 eV for holes and 0.1 for electrons, against a measured 1.2 and 2.8 (Supardan and colleagues, 2019)."], "percent_of_stacks_with_a_gap": 100.0, "channel_gap_ev": 3.137, "values": {"electron_barrier_ev": -0.51, "hole_barrier_ev": 2.302, "insulator_gap_ev": 4.93, "density_g_cm3": 3.872, "optical_permittivity": 3.162}, "standard_errors_of_sampling": {"electron_barrier_ev": 0.213, "hole_barrier_ev": 0.213, "insulator_gap_ev": 0.091, "density_g_cm3": 0.013, "optical_permittivity": 0.01}, "partly_crystallised_but_counted_with_the_rest": {"stacks": "0 of 10", "cells_of_the_glass": "0 of 6"}, "definitions": "The barrier for holes is the channel's valence edge less the insulator's, and that for electrons is the insulator's conduction edge less the channel's. By our own rule, the glass's valence edge passes over one filled level for every 20 anions, which in oxides usually puts it 0.2 to 0.7 eV under the highest, and with nitrogen can put it further. Its conduction edge passes over up to as many empty levels that are spread over fewer than ten atoms.", "run_times": ["r²SCAN and HSE06 on the channel's crystal in our DFT code (8 atoms): 8 s on 16 vCPUs (Intel Xeon).", "melt, quench and vibrations of the glass with PET-MAD, 6 runs (110 atoms): 2,054 to 2,183 s each on 4 vCPUs (AMD EPYC).", "r²SCAN relaxation of the glass in our DFT code, 6 runs (110 atoms): 175 to 475 s each on 16 vCPUs (Intel Xeon).", "levels of the glass in our DFT code, once with HSE06 and twice with dielectric-dependent PBE0, 6 runs (110 atoms): 543 to 768 s each on 16 vCPUs (Intel Xeon).", "melt and quench of the insulator on the channel with PET-MAD, 10 runs (284 atoms): 494 to 1,545 s each on 16 vCPUs (AMD EPYC, Intel Xeon).", "r²SCAN relaxation of the stack in our DFT code, 10 runs (380 atoms): 333 to 2,062 s each on 16 vCPUs (Intel Xeon)."]}